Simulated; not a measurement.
{"formula": "BaV6O11", "space_group": "Cmcm", "property": "lattice thermal conductivity", "of": {"temperature_K": 600}, "method": {"name": "the phonons' Boltzmann equation with three-phonon, four-phonon and isotope scattering but none by spins, and wave-like tunnelling between branches, on forces from r²SCAN+U", "program": "The DFT code, phono3py 4.13 and FourPhonon 1.3, with our own scripts for the force constants", "known_error": "Our test against measurement left out runs that failed such a check."}, "notes": ["Those differ slightly, which adds to the error of any difference between the runs, and can by itself fail a check.", "The crystal is taken as perfectly ordered, and any mixing of its elements on one kind of site, as in a solid solution, would usually lower the conductivity, and greatly if their masses differ widely.", "The forces are those of the ferromagnetic state that was calculated, at 0 K. Heat that the spins carry is left out, and so is their scattering of phonons. That scattering would lower the lattice's part, above all where the spins are disordered. In our test at 300 K, MnF₂, MnO and MnTe, and NiO and Fe₂O₃ with a U, came out at 0.7 to 1.4 times their measured conductivities, but Cr₂O₃ at 3.4 times.", "An element's sites are numbered in the order in which the structure lists them.", "Wavevectors q are in the reciprocal axes of the conventional cell.", "The remaining notes are on the crystal's structure and ground state.", "In our tests on oxides, the gap in r²SCAN with a U missed measured ones by 0.5 eV on average, and was about as often too wide as too narrow.", "r²SCAN+U can choose the wrong magnetic order, or give one to a crystal that really has none.", "With a U, an order of the d orbitals can distort a crystal far more than it really does."], "caution": "Some of these results are doubtful; see the notes after them.", "values": {"conductivity_W_per_m_K": null}, "structure": {"cell": {"a": 5.801, "b": 10.159, "c": 13.315}, "sites": [["Ba", "4c", 0, 0.1692, 0.25], ["V", "4a", 0, 0, 0], ["V", "4c", 0, 0.834, 0.25], ["V", "8d", 0.25, 0.25, 0], ["V", "8f", 0, 0.4965, 0.6469], ["O", "4c", 0, 0.6529, 0.25], ["O", "8f", 0, 0.1716, 0.5847], ["O", "8f", 0, 0.3262, 0.0765], ["O", "8g", 0.2212, 0.4279, 0.25], ["O", "16h", 0.2429, 0.0885, 0.0783]], "relaxed_in": "r²SCAN+U (U = 1 eV on V)", "starting_structure": "a calculated one from the Materials Project"}, "ground_state": {"method": "r²SCAN+U", "program": "dft", "energy_above_hull_meV_per_atom": 10, "magnetic_order": "ferromagnetic"}, "notes_on_the_results": {"notes": ["The conductivity isn't settled, since the fitted force constants miss the cubic forces by 50.4%, where the limit is 25%. That is a failure of the fit, which in a magnet or a metal can come of the electrons changing their state as the atoms move.", "The solution itself came to 2.74 W/(m K), as a mean over directions. That and the figures below may be far off, and count as no values. The force constants were fitted to the forces in 40 randomly displaced supercells, with Born charges found by perturbation theory with PBEsol+U, on the crystal as relaxed in that, with a U of 2.4 eV on V.", "By direction, the solution came to 3.09 W/(m K) along a, 2.54 along b and 2.58 along c.", "The heat capacity is 3.55 MJ/(m³ K). In displacements as large as classical thermal motion's, the cubic forces are 27% of the harmonic ones. The strongest bonds set that figure, which says little of a loosely held atom. Over all the modes, most of which carry little heat, the phonons' widths are on average 4.2% of their frequencies. Four-phonon collisions make 4% of the scattering of those that carry the heat.", "Half of the heat is carried by phonons below 77 cm⁻¹, and nine tenths below 234, in a spectrum that reaches 709 and whose widest gap runs from 639 to 676. Half is carried by free paths of over 13 nm, in modes that hold 0.44% of the heat capacity. Half is carried by phonons that are faster than 3.5 km/s, and half by those that live longer than 4.0 ps. These medians follow whichever modes still carry the heat, so more scattering can raise them.", "By frequency, in steps of 50 cm⁻¹ from zero, the shares of the heat are 22, 51, 8, 6, 4, 2 and 2%, with 4% above 350. By branch, counted from the lowest at each wavevector, the first 6 carry 18, 23, 19, 5, 10 and 1%, and the other 102 together 25%.", "These are the 8 modes with the largest shares of the heat on this mesh of 126 wavevectors, each with its number of equivalent wavevectors, its frequency, speed and lifetime, and their joint share: branch 3 at q = (1/7, 0, 0), ×2, 65 cm⁻¹, 7.2 km/s, 9.3 ps, 6.6%; branch 5 at q = (1/7, 0, 1/3), ×4, 83 cm⁻¹, 5.7 km/s, 5.8 ps, 4.9%; branch 3 at q = (0, 0, 1/3), ×2, 60 cm⁻¹, 6.3 km/s, 7.5 ps, 4.5%; branch 3 at q = (0, 1/3, 0), ×2, 81 cm⁻¹, 6.0 km/s, 5.4 ps, 3.9%; branch 2 at q = (0, 0, 1/3), ×2, 33 cm⁻¹, 3.8 km/s, 16 ps, 3.5%; branch 1 at q = (0, 0, 1/3), ×2, 33 cm⁻¹, 3.9 km/s, 14 ps, 3.0%; branch 2 at q = (0, 1/3, 0), ×2, 45 cm⁻¹, 3.9 km/s, 9.0 ps, 2.8%; branch 5 at q = (0, 1/3, 1/3), ×4, 93 cm⁻¹, 4.3 km/s, 4.8 ps, 2.7%. The modes nearest Γ also stand for the longer waves that the mesh misses, so their shares, and those of the lowest frequencies, depend on the mesh.", "It would be 3% higher without four-phonon scattering, the same with one isotope of each element, and the same by relaxation times. Tunnelling between modes gives 30% of it, or 0.82 W/(m K), which is left out of the shares of the heat above. Our own correction for the longest sound waves, which phono3py's mesh samples poorly, gives 14% of the conductivity. In grains of 100 nm, whose walls scatter every phonon, it is 2.37 W/(m K), or 86% as much. Of the heat in those grains, tunnelling aside, half is carried below 81 cm⁻¹ and nine tenths below 261, and the lowest three branches carry 54%. With the bulk crystal's tunnelling, the conductivity within such a grain is 2.67 W/(m K) along a, 2.27 along b and 2.17 along c. Tunnelling isn't calculated again for the mean values without four-phonon scattering, with one isotope of each element and in grains, but is held at 0.82 W/(m K).", "By the fitted force constants, the lowest optical mode at Γ is 87 cm⁻¹, moving the atoms mostly along a, with 70% of its kinetic energy on V (42% on V3 and 15% on V1) and 30% on O (13% on O5); and the lowest mode of the waves that double the cell, at q = (0, 0, 1/2), is 49 cm⁻¹, moving the atoms mostly along a, with 48% of its kinetic energy on V (18% on V3 and 15% on V4), 26% on Ba and 26% on O.", "At 600 K its phonons are strongly damped. Heat then also shifts their frequencies, which is left out, and can change the value by a third or more.", "A separate calculation of its harmonic spectrum, by frozen waves, found no imaginary mode at its own wavevectors.", "The remaining notes are on the crystal's structure and ground state.", "The crystal's relaxation began in space group P6_3/mmc with 36 atoms in the primitive cell, and didn't keep that symmetry."]}, "run_times": {"this_property": ["Drawing of randomly displaced supercells: 2 s on 4 vCPUs (Intel Xeon).", "r²SCAN+U single point, 30 runs (spin-polarised): from 6.0 min (108 atoms, 20 k-points) to 56 min (144 atoms, 20 k-points) on 16 vCPUs (AMD EPYC), summing to 9.9 h.", "r²SCAN+U single point, 12 runs (spin-polarised): from 6.3 min (108 atoms, 48 k-points) to 1.9 h (180 atoms, 36 k-points) on 32 vCPUs, summing to 8.4 h.", "r²SCAN+U single point, with its SCF unconverged (144 atoms, 15 k-points, spin-polarised): 2.9 h on 16 vCPUs (AMD EPYC).", "r²SCAN+U single point, 2 runs (144 atoms, spin-polarised): 27 min (18 k-points) and 3.8 h (15 k-points) on 32 vCPUs.", "PBEsol+U single point, 2 runs (36 atoms, 32 k-points, spin-polarised): 40 to 48 s each on 4 vCPUs (AMD EPYC).", "PBEsol+U single point (36 atoms, 128 k-points, spin-polarised): 28 s on 16 vCPUs (AMD EPYC).", "PBEsol+U search for the lowest filling of the orbitals (36 atoms, 12 k-points, spin-polarised, light settings): 15 min on 4 vCPUs (AMD EPYC).", "PBEsol+U relaxation, 2 runs (36 atoms, spin-polarised): 31 s (147 k-points, 2 steps) and 54 s (75 k-points, 9 steps) on 16 vCPUs (AMD EPYC).", "PBEsol+U single point with band energies, 2 runs (36 atoms, 147 k-points, spin-polarised): 32 s (bands at 12 k-points) and 63 s (bands at 78 k-points) on 16 vCPUs (AMD EPYC).", "PBEsol+U DFPT permittivity and Born charges with their ground state (36 atoms, 147 k-points, 256-point k-mesh for the field's response in a reduced basis, spin-polarised): 34 min on 32 vCPUs (Intel Xeon).", "phono3py and FourPhonon, phonon Boltzmann transport with three-phonon scattering and randomly sampled four-phonon processes, after a fit of force constants to given forces (36 atoms, 126 three-phonon q-points): 7.1 min on 16 vCPUs (AMD EPYC).", "Together these used 631 vCPU-hours."]}}